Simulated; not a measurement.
{"formula": "NbV3O10", "space_group": "P-4m2", "property": "band gap under pressure", "method": {"name": "r²SCAN+rVV10, from cells of slightly less and more volume with the shape and atoms relaxed, at 0 K", "program": "dft", "known_error": "In our tests of r²SCAN on nine mostly stiff crystals without moments, the gap's dE/d ln V was on average 1.0 eV from the measured one and its dE/dP 7 meV per GPa, though a soft crystal's error per GPa can be many times that."}, "notes": ["Its molecules, chains or layers are only weakly bound to one another, so the modulus, and any slope per GPa, is rough.", "The remaining notes are on the crystal's structure and ground state.", "The gap in r²SCAN+rVV10 is typically 20 to 30% too narrow, by our tests."], "caution": "Some of these results are doubtful; see the notes after them.", "structure": {"cell": {"a": 6.606, "c": 4.111}, "sites": [["Nb", "1a", 0, 0, 0], ["V", "1b", 0.5, 0.5, 0], ["V", "2g", 0, 0.5, 0.1527], ["O", "2g", 0, 0.5, 0.7663], ["O", "4j", 0.2278, 0, 0.7417], ["O", "4k", 0.2836, 0.5, 0.2299]], "relaxed_in": "r²SCAN+rVV10", "starting_structure": "a calculated one from the Materials Project"}, "values": {"gap_slope_with_pressure_meV_per_GPa": -25.5, "gap_slope_with_log_volume_eV": 1.17, "least_direct_gap_slope_with_log_volume_eV": 1.17, "hydrostatic_bulk_modulus_GPa": 45.7}, "ground_state": {"method": "r²SCAN+rVV10", "program": "dft", "energy_above_hull_meV_per_atom": 94, "band_gap_eV": 1.51, "magnetic_order": "none"}, "notes_on_the_results": {"notes": ["With 2% less and more volume (steps of 0.02 in ln V), and the shape and atoms relaxed, the pressure changes by +1.04 and −0.79 GPa, which is a bulk modulus of 45.7 GPa. Each 1% of volume changes a by 0.03% and c by 0.94%.", "The r²SCAN+rVV10 gap changes by −25 meV when squeezed and by +22 meV when stretched, so dE/d ln V is 1.17 eV and dE/dP is −25.5 meV per GPa.", "The gap stays direct, so the least direct gap has nearly the same slope.", "Its elastic constants didn't settle whether the structure is mechanically stable, and these results are for it with its symmetry kept."]}, "run_times": {"this_property": ["r²SCAN+rVV10 relaxation in a fixed cell, 5 runs (14 atoms, 192 k-points): from 8 s (1 step) to 20 s (5 steps) on 16 vCPUs (AMD EPYC), summing to 68 s.", "r²SCAN+rVV10 single point with band energies, 3 runs (14 atoms, 48 k-points, bands at 36 k-points): 15 to 16 s each on 4 vCPUs (AMD EPYC), summing to 47 s.", "Together these used 21 vCPU-minutes."]}}